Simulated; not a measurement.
{"formula": "Hg2CdTe3", "space_group": "Cc", "property": "a calculation that gave no result", "of": {"calculation": "the study of a defect in DD-RSH-CAM", "settings": {"put": "vacancy", "on": "Te"}}, "method": {"name": "the study of a defect in DD-RSH-CAM, for the crystal as relaxed in r²SCAN+rVV10", "program": "dft"}, "caution": "The crystal's structure or ground state is in some doubt; see the notes after the results.", "structure": {"cell": {"a": 7.987, "b": 13.836, "c": 7.992, "beta": 109.48}, "sites": [["Hg", "4a", 0, 0.0832, 0], ["Hg", "4a", 0.0005, 0.25, 0.5005], ["Cd", "4a", -0.0003, 0.4166, 0.9997], ["Te", "4a", 0.3745, 0.4165, 0.1249], ["Te", "4a", 0.3755, 0.0829, 0.1256], ["Te", "4a", 0.3757, 0.2498, 0.6253]], "relaxed_in": "r²SCAN+rVV10", "starting_structure": "a calculated one from the Alexandria database"}, "ground_state": {"method": "r²SCAN+rVV10", "program": "dft", "energy_above_hull_meV_per_atom": 4, "magnetic_order": "none"}, "notes_on_the_results": {"notes": ["In r²SCAN the crystal has almost no gap, so it has no permittivity from which to take a share of exact exchange.", "The remaining notes are on the crystal's structure and ground state.", "In r²SCAN+rVV10, a gap as narrow as this crystal's is often half the real one, or less."]}}